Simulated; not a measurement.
{"title": "Hydrogen abstraction by a radical, on β-Si₃N₄(0001) with 6.0 NH₂ and 6.0 NH per nm²: first SiH₂I₂ binds at N–H and loses I as HI; and in this step the radical H takes a hydrogen from the grafted group's central atom", "sort": "hydrogen abstraction by a radical", "process": "Steps of this sort occur in a plasma's half-cycle of atomic layer deposition. These molecules and this surface are one of many combinations that were calculated for comparison, and need not be a working process.", "equation": "N–SiH₂I* + H → N–SiHI* + H₂", "notation": "A star marks what is bound to the surface. The atoms before a grafted atom count the surface's hydrogens that its ligands have taken, and it may be bonded to more.", "surface": "β-Si₃N₄(0001) with 6.0 NH₂ and 6.0 NH per nm², carrying the product of N–H* + SiH₂I₂ → N–SiH₂I* + HI. Its Si atom is bonded to one NH of the face's own", "molecules": ["SiH₂I₂, diiodosilane", "H, hydrogen atom", "H₂, hydrogen"], "series": [{"series": "on several surfaces: first SiH₂I₂ binds at X–H and loses I as HI; and in this step the radical H takes a hydrogen from the grafted group's central atom", "what_changes": "the surface", "here": "β-Si₃N₄(0001) with 6.0 NH₂ and 6.0 NH per nm²"}, {"series": "on β-Si₃N₄(0001) with 6.0 NH₂ and 6.0 NH per nm²: first SiH₂I₂ binds at N–H and loses I as HI; and in this step the radical R takes a hydrogen from the grafted group's central atom", "what_changes": "the radical R", "here": "H"}], "method": {"slab": "The slab was cut from the bulk crystal, with five atomic planes. Its lowest layers are held at the bulk's places, and their cut bonds are capped with H. Its top was annealed with the learned potential PET-MAD-S 1.6, and r²SCAN+rVV10 then chose among several forms. The cell has r²SCAN+rVV10's own lattice constants. The crystal's own narrow channels run straight through the slab, to its held back. For this record DFT relaxed all but the 60 held atoms of the slab's 162 (Si₄₆N₆₉H₄₆I), in a periodic cell of 13.16 by 13.16 Å at 120° (1.50 nm²) that is 25 Å high. Any DFT that went into making the slab beforehand, as for its lattice constants, was done in our DFT code, another plane-wave PAW code.", "dft": "Plane-wave PAW DFT in VASP 6.6.1, with a cutoff of 500 eV, the Γ point alone, Gaussian smearing of 0.01 eV and a dipole correction. Each gas is one molecule in a box, at the same cutoff. The PAW datasets are VASP's H_GW, I, N_GW_new and Si, whose projectors are applied in real space on slabs. Structures were converged on r²SCAN+rVV10's own forces, to 0.03 eV/Å unless a doubt says otherwise, by our optimiser, in which a learned potential only chooses the next point. Each energy is then a single point from a fresh start, with its total moment held at a whole number. Where a closed shell on a slab had orbitals that polarise easily, or a narrow gap, a start with opposed moments was tried too, and a triplet if that won, if the gap was narrow or, in r²SCAN+rVV10, if one atom had filled and empty levels close together. A molecule with a small gap was tried at other total moments. Other methods began from r²SCAN+rVV10's moments, and on a slab kept an open shell's total. The lowest state is given, and that search can miss a lower one. The values in HSE06-D3(BJ), rev-vdW-DF2 and RPBE are such single points on r²SCAN+rVV10's structures, and not those methods' own minima or saddles. RPBE has no dispersion term, so can put a state that dispersion binds, as it does a large adsorbed molecule, far too high. Short launches in RPBE start each run, seed its spins, and print the charges of r²SCAN+rVV10's orbitals, which they then hold still. Their energies and forces, of which VASP can warn, aren't used.", "search": "The radical was set down by rule at the 2 most open sites, and the path was sought in DFT from there, with no wider search. Another path, or another reaction altogether, may exist.", "clusters": "A value “on a cluster” is the slab's in HSE06-D3(BJ), plus the named method's less HSE06-D3(BJ)'s on H5INSi, which is cut from each structure around the reacting atoms, with H on its 1 cut bonds. A gas is its own cluster. Those runs are PySCF's, all-electron and scalar-relativistic (X2C), with density fitting and no counterpoise correction. The functionals are in x2c-TZVPPall with added diffuse functions, and the VV10 and rVV10 terms are evaluated on densities that were converged without them. CCSD(T) is on restricted Hartree–Fock orbitals in x2c-TZVPPall, with a frozen core, and without the empty natural orbitals that MP2 and HSE06 hardly fill. MP2 adds those orbitals and the step to x2c-QZVPPall with diffuse functions, without extrapolating. Whatever the cluster leaves out, such as most of a molecule's binding by dispersion, stays the hybrid's. As a test of the cut, the change from r²SCAN+rVV10 to HSE06-D3(BJ) in the reaction energy differs by 0.02 eV between cluster and slab, or 2% of that value. In six other cases, ωB97M-V's values on a cluster lay a mean 0.07 eV (6%) from its values on the whole slab in our DFT code, mostly binding more, and 0.19 eV (25%) for one adsorption.", "zero_point_terms": "They are harmonic, from the vibrations of 7 atoms at and around the reacting bonds, with all the others held. Each is for r²SCAN+rVV10's own states, and needn't suit a method whose value is between others. DFT's are from central differences of 0.03 Å, which soften the turning of an X–H, so that a free H₂'s or HF's reads up to about 200i cm⁻¹. "}, "known_errors": ["This sort of step hasn't been checked against measurements. Where 17 of our saddles' energies from the gas were set against experiments, mostly for small molecules on silicon and metals, r²SCAN+rVV10 was off by 0.38 eV on average (70% of their mean size), and too low in 16. On the same structures the error was 0.30 eV (55%) in rev-vdW-DF2, 0.28 eV (51%) in RPBE. These checks, and any counts of repeated searches, are from calculations in our DFT code, another code. On our DFT code's structures for 81 cases, VASP's barriers and energies differed from that code's by a mean 0.016 eV in r²SCAN+rVV10 (1.4% of their mean size), by 0.009 eV or less in HSE06-D3(BJ) and RPBE (under 1%), and by 0.031 eV in rev-vdW-DF2 (3%). In the 38 quickest of 64 cases that were repeated whole, r²SCAN+rVV10's values differed by a median 0.013 eV (1%). But three of those searches ended with another path or site, and had values up to fourfold, or 1.5 eV, apart.", "In our DFT code, a finer k-mesh moved barriers and reaction energies by under 0.01 eV on average (under 1%), and by 0.17 eV at most.", "Energies are electronic ones, extrapolated to no smearing, with no zero-point, thermal or entropy terms and no spin–orbit coupling. They hold for this slab and coverage, and the slab's size wasn't varied for this case."], "reacting_bonds": {"site_and_mechanism": "from a SiH₂ bonded to one I and one N", "bonds_to_form": ["H163–H161"], "bonds_to_break": ["Si159–H161"]}, "outcome": "No barrier was found along this path. DFT followed it downhill to the reacted state. It starts 0.10 eV below the reactants apart, with the gas's nearest atom 2.0 Å from one of the surface's. That took a rough scan of the bonds' lengths out of a shallow minimum, which rose by no more than 0.01 eV. The path's largest rise is from the path's end to the products apart.", "values": [{"quantity": "barrier from the path's start to its end", "definition": "No saddle was found, in r²SCAN+rVV10. The other methods didn't test that.", "eV": {"r²SCAN+rVV10": 0.0}}, {"quantity": "largest rise", "definition": "Each method's own largest rise from one state to a later one, between the reactants and the products, among the states that it calculated. In r²SCAN+rVV10 it's from the path's end to the products apart.", "eV": {"r²SCAN+rVV10": 0.05, "CCSD(T) on a cluster": 0.07, "HSE06-D3(BJ)": 0.08, "rev-vdW-DF2": 0.07, "RPBE": 0.11, "ωB97M-V on a cluster": 0.07}, "agreement": "The slab's 3 methods with dispersion span 0.03 eV.", "zero_point_term_to_add_eV": {"r²SCAN+rVV10": -0.05}}, {"quantity": "adsorption energy", "definition": "The energy of the path's start less that of the reactants apart. It's negative where the gas binds, before it reacts. That state is only where the aimed path led, and no other place was searched.", "eV": {"r²SCAN+rVV10": -0.1, "CCSD(T) on a cluster": 0.01, "HSE06-D3(BJ)": -0.01, "rev-vdW-DF2": -0.11, "RPBE": 0.11, "ωB97M-V on a cluster": 0.05}, "agreement": "The slab's 3 methods with dispersion agree on the sign, and span 0.10 eV. RPBE, without dispersion, has the opposite sign to r²SCAN+rVV10. ωB97M-V on a cluster has the opposite sign to r²SCAN+rVV10.", "zero_point_term_to_add_eV": {"r²SCAN+rVV10": 0.02}}, {"quantity": "reaction energy", "definition": "The energy of the products apart less that of the reactants apart. It's negative where the step releases energy. The surface after was relaxed from this path's end, and may not be in its lowest form.", "eV": {"r²SCAN+rVV10": -0.78, "CCSD(T) on a cluster": -0.65, "HSE06-D3(BJ)": -0.67, "rev-vdW-DF2": -0.92, "RPBE": -0.93, "ωB97M-V on a cluster": -0.61}, "agreement": "The slab's 3 methods with dispersion agree on the sign, and span 0.25 eV, or 32% of r²SCAN+rVV10's value. RPBE, without dispersion, has the same sign as r²SCAN+rVV10.", "zero_point_term_to_add_eV": {"r²SCAN+rVV10": 0.02}}, {"quantity": "reaction energy before anything leaves", "definition": "The energy of the path's end less that of the reactants apart.", "eV": {"r²SCAN+rVV10": -0.83, "CCSD(T) on a cluster": -0.73, "HSE06-D3(BJ)": -0.75, "rev-vdW-DF2": -0.99, "RPBE": -0.92, "ωB97M-V on a cluster": -0.69}, "agreement": "The slab's 3 methods with dispersion agree on the sign, and span 0.24 eV, or 29% of r²SCAN+rVV10's value. RPBE, without dispersion, has the same sign as r²SCAN+rVV10.", "zero_point_term_to_add_eV": {"r²SCAN+rVV10": 0.06}}, {"quantity": "desorption energy of what leaves", "definition": "The energy of the products apart less that of the path's end. It includes the surface's relaxation afterwards, and no barrier to it was searched for.", "eV": {"r²SCAN+rVV10": 0.05, "CCSD(T) on a cluster": 0.07, "HSE06-D3(BJ)": 0.08, "rev-vdW-DF2": 0.07, "RPBE": 0.0, "ωB97M-V on a cluster": 0.07}, "agreement": "The slab's 3 methods with dispersion agree on the sign, and span 0.03 eV.", "zero_point_term_to_add_eV": {"r²SCAN+rVV10": -0.05}}], "notes": ["A separate search over sites and conformers found no product of this equation alone that lies more than 0.05 eV below this path's.", "HSE06-D3(BJ)'s exact exchange is on VASP's coarser grid (PRECFOCK = Fast). "], "states": {"about": "All of these are r²SCAN+rVV10's, unless a key names another method. An atom's number is its place in the cell, and a bonded neighbour is any atom within about 1.3 times the sum of the covalent radii, which at a saddle can be a mere contact. Energies count from the surface before the step, with any arriving gas far away. Stiff vibrations are the harmonic ones above 1300 cm⁻¹, of the atoms around the reacting bonds alone. An atom's moment is that within its Voronoi cell. A slab's gap and edges are those of the whole thin slab at its k-points, surface states and underside included, so they aren't the material's own. Where a molecule has no bound empty level, its LUMO is a state of its box. The dipole is the whole cell's, and is positive where its positive end is on top. Bader's charges are from VASP's smooth valence density, in basins that critic2 found, and in tests lay up to 0.23 e from those of our DFT code (about 6% of Si's, and 10% of H's). ", "in_order": [{"state": "the surface before the step", "is": "a minimum", "lengths_Å": {"Si159–H161": 1.48}, "stiff_vibrations_per_cm": [2228, 2238, 3247], "bonded_neighbours_Å": {"Si159": "H160 1.48, H161 1.48, N134 1.68, I162 2.50", "H161": "Si159 1.48"}, "bader_charges_e": {"Si159": 2.63, "H161": -0.64}, "gap_eV": {"r²SCAN+rVV10": 3.85, "HSE06-D3(BJ)": 4.44}, "band_edges_from_the_vacuum_eV": {"r²SCAN+rVV10": {"highest_filled": -4.8, "lowest_empty": -0.94}, "HSE06-D3(BJ)": {"highest_filled": -5.41, "lowest_empty": -0.97}}, "dipole_e_Å": 0.29}, {"state": "the arriving gas", "is": "an atom of H", "bonded_neighbours_Å": {"H163": "none"}, "bader_charges_e": {"H163": 0.0}, "moments_muB": {"molecule": 1.0, "H163": 1.0}}, {"state": "the path's start", "is": "a minimum", "energy_eV": -0.1, "lengths_Å": {"H163–H161": 1.99, "Si159–H161": 1.49}, "stiff_vibrations_per_cm": [2163, 2233, 3247], "bonded_neighbours_Å": {"Si159": "H160 1.48, H161 1.49, N134 1.68, I162 2.49", "H161": "Si159 1.49", "H163": "none"}, "bader_charges_e": {"Si159": 2.62, "H161": -0.62, "H163": -0.02}, "moments_muB": {"cell": 1.0, "H163": 0.86}, "gap_eV": {"r²SCAN+rVV10": 1.75, "HSE06-D3(BJ)": 3.02}, "dipole_e_Å": 0.27}, {"state": "the path's end", "is": "a minimum", "energy_eV": -0.83, "lengths_Å": {"H163–H161": 0.75, "Si159–H161": 4.41}, "stiff_vibrations_per_cm": [2125, 3222, 4340], "bonded_neighbours_Å": {"Si159": "H160 1.50, N134 1.69, I162 2.50", "H161": "H163 0.75", "H163": "H161 0.75"}, "bader_charges_e": {"Si159": 1.89, "H161": 0.02, "H163": -0.03}, "moments_muB": {"cell": 1.0, "Si159": 0.62, "I162": 0.14}, "gap_eV": {"r²SCAN+rVV10": 1.91, "HSE06-D3(BJ)": 2.47}, "dipole_e_Å": 0.24}, {"state": "the surface after the step", "is": "a minimum", "stiff_vibrations_per_cm": [2123, 3231], "bonded_neighbours_Å": {"Si159": "H160 1.50, N134 1.69, I162 2.49"}, "bader_charges_e": {"Si159": 1.89}, "moments_muB": {"cell": 1.0, "Si159": 0.62, "I162": 0.14}, "gap_eV": {"r²SCAN+rVV10": 1.95, "HSE06-D3(BJ)": 2.47}, "band_edges_from_the_vacuum_eV": {"r²SCAN+rVV10": {"highest_filled": -4.87, "lowest_empty": -2.93}, "HSE06-D3(BJ)": {"highest_filled": -5.3, "lowest_empty": -2.83}}, "dipole_e_Å": 0.22}, {"state": "the leaving gas", "is": "a molecule of H₂", "lengths_Å": {"H163–H161": 0.74}, "stiff_vibrations_per_cm": [4378], "bonded_neighbours_Å": {"H161": "H163 0.74", "H163": "H161 0.74"}, "bader_charges_e": {"H161": 0.0, "H163": 0.0}, "homo_lumo_gap_eV": {"r²SCAN+rVV10": 10.86, "HSE06-D3(BJ)": 11.46}}]}, "structures": {"about": "Positions in Å of the reacting groups and the atoms that hold them, with the vacuum along +z. The slab is periodic in its plane, so two bonded atoms may be printed a cell apart. The minima and saddles are r²SCAN+rVV10's.", "the path's start": "N134 1.99 8.89 14.40; Si159 2.26 9.29 16.01; H160 3.20 10.41 16.18; H161 2.73 8.08 16.74; I162 0.24 10.02 17.27; H163 2.28 6.23 16.18", "the path's end": "N134 1.97 8.91 14.41; Si159 2.14 9.32 16.04; H160 1.95 10.80 16.21; H161 2.22 5.07 17.21; I162 0.43 8.20 17.46; H163 2.40 4.35 17.26"}, "run_times": ["search for the lowest product with the learned potential PET-MAD and D3(BJ), 2 runs (163 to 164 atoms): 344 to 480 s each on 16 vCPUs (AMD EPYC, Intel Xeon).", "first guesses at the step's saddles with the learned potential PET-MAD and D3(BJ) (164 atoms): 903 s on 16 vCPUs (AMD EPYC).", "relaxations with a learned potential, and not DFT (162 atoms): 51 s on one shared H100.", "checks of the proposed structures with the learned potential PET-MAD and D3(BJ) (164 atoms): 40 s on 8 vCPUs (AMD EPYC).", "single points of a molecule or a capped cluster in HSE06-D3(BJ), ωB97M-V, r²SCAN+rVV10, in a triple-zeta basis, in PySCF, 6 runs (1 to 8 atoms): 4 to 92 s each on 8 vCPUs (AMD EPYC, Intel Xeon).", "CCSD(T) of a molecule or a capped cluster in a triple-zeta basis, with MP2 in a quadruple-zeta one, in PySCF, 3 runs (1 to 7 atoms): 3 to 43 s each on 8 vCPUs (AMD EPYC, Intel Xeon).", "CCSD(T) of a molecule or a capped cluster in a triple-zeta basis, with MP2 in a quadruple-zeta one, in PySCF, 3 runs (6 to 8 atoms): 102 to 180 s each on 16 vCPUs (AMD EPYC)."]}